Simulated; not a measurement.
{"formula": "GaTe", "space_group": "P6_3/mmc", "property": "phonon-limited carrier mobility", "of": {"carriers": "holes"}, "method": {"name": "Iterated Boltzmann equation with all phonons and electron–phonon matrix elements in PBEsol at the structure given, dipoles and quadrupoles included, on bands that our own script fitted to HSE06's, with spin–orbit coupling in the bands but not in the permittivities", "program": "ABINIT 10.8.3, and our DFT code for HSE06's bands", "known_error": "It leaves out defects, dopants and two-phonon scattering, and in our tests on ten mobilities it gave 0.7 to 3.2 times the measured value, and typically 1.7 times. None of those ten was across layers, where GaSe's electrons got 5 to 6.5 times their measured mobility."}, "notes": ["The conductivity mass is the harmonic mean over three axes.", "Values without an axis are means over directions.", "The phonon that bends the layers is hard to interpolate, and our own script may have corrected it, which moved that phonon by 15 to 27% in two tests.", "The acoustic phonons' share is that of the resistivity's mean over directions, on the coarser mesh of wavevectors.", "The remaining notes are on the crystal's structure and ground state.", "Without spin–orbit coupling, a narrow gap in r²SCAN+rVV10 of a compound of Sb, Te, Hg or Tl can be too wide as well as too narrow."], "caution": "Some of these results are doubtful; see the notes after them.", "values": {"drift_mobility_300K_cm2_per_V_s": 390, "drift_mobility_by_axis_300K_cm2_per_V_s": {"a": 220, "c": 730}, "weighted_mobility_300K_cm2_per_V_s": 72, "diffusion_coefficient_300K_cm2_per_s": 10, "momentum_relaxation_time_300K_fs": 63, "acoustic_branches_share_of_resistance_to_nearest_5_percent": 10, "conductivity_mass_300K_in_electron_masses": 0.28, "conductivity_mass_by_axis_300K_in_electron_masses": {"a": 0.64, "c": 0.13}, "density_of_states_mass_of_all_valleys_300K_in_electron_masses": 0.32, "effective_density_of_states_300K_1e19_per_cm3": 0.46, "modelled_seebeck_coefficient_at_1e18_per_cm3_300K_microvolt_per_K": 320, "modelled_highest_power_factor_300K_microwatt_per_cm_K2": 11, "electronic_permittivity": 8.5, "static_permittivity": 10.3, "highest_phonon_energy_meV": 35}, "structure": {"cell": {"a": 4.068, "c": 16.987}, "sites": [["Ga", "4f", "1/3", "2/3", 0.1786], ["Te", "4f", "1/3", "2/3", 0.6044]], "relaxed_in": "r²SCAN+rVV10", "starting_structure": "a calculated one from the Materials Project"}, "ground_state": {"method": "r²SCAN+rVV10", "program": "our DFT code", "energy_above_hull_meV_per_atom": 0, "magnetic_order": "none"}, "notes_on_the_results": {"notes": ["The holes lie in one valley at Γ.", "The permittivities are PBEsol's, with its gap widened by 0.68 eV, as much as HSE06 widens it between PBEsol's edges. 1/ε∞ − 1/ε₀, together with the polar phonons' energy, sets how strongly those of long wavelength scatter. At shorter wavelengths the scattering keeps more of PBEsol's own screening.", "The Seebeck coefficient and the power factor are from a model with these carriers alone, in which the conductivity is a power of the energy, fitted to the Boltzmann equation's solution. The power factor is the highest within the doping that the model covers, at about 8 × 10¹⁸ per cm³. The model leaves out scattering by dopants, screening by their carriers, and phonon drag. In our tests on 19 samples of seven crystals, within the doping that it covers, it gave 0.3 to 1.4 times the measured Seebeck coefficients, and typically 0.8 times. It gave 1.2 to 6 times four measured power factors.", "With PBEsol's own bands (conductivity mass 0.21 mₑ) and electronic permittivity (9.8), the mobility would be about 1.7 times as high. With a third as many wavevectors for the carriers, the mobility is 10% higher, so a finer mesh would probably lower it further. That is for the mean. The coarser mesh gives 230 in the basal plane and 830 along c.", "PBEsol's direct gap at the edge is only 0.53 eV, so it mixes the valence and conduction states too much, which tends to make the mobility too high."]}, "run_times": {"this_property": ["ABINIT, PBEsol search for band valleys with its ground state (8 atoms, bands with spin–orbit coupling): 41 min on 32 vCPUs (AMD EPYC).", "ABINIT, PBEsol DFPT electron–phonon coupling with its ground state and iterative Boltzmann mobilities (8 atoms, 32-point q-mesh, k-meshes up to 58×58×28 near the band edge, bands with spin–orbit coupling): 4.7 h on 60 vCPUs (Intel Xeon)."]}}